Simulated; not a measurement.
{"formula": "ZnMoO4", "space_group": "C2/m", "property": "electronic permittivity and Born charges", "method": {"name": "HSE06 perturbation theory, with the ions held, on the structure from r²SCAN", "program": "dft", "known_error": "In our tests of HSE06 on 19 crystals without moments, the electronic permittivity was typically 2% from the measured one, and at worst 35% too low."}, "notes": ["The indices and the reflectance, at normal incidence, hold well below the gap and above the vibrations, and the polarisability is by Clausius and Mossotti's relation. A single permittivity is a mean over directions, and the single index and the reflectance follow from the mean electronic permittivity. The principal indices are listed lowest first, and the birefringence is their spread.", "Tensors have x along a and y in the plane of a and b, and a Born tensor is that of the atom at its site's listed position, with a row for each direction of the field. An element's sites are numbered in the structure's order.", "The structure's stability wasn't tested in HSE06.", "The remaining notes are on the crystal's structure and ground state.", "In a wide-gap oxide of Ti, V, Nb, Ta, Mo or W, the gap in r²SCAN is typically 0 to 15% below the measured edge of absorption, by our tests."], "caution": "The crystal's structure or ground state is in some doubt; see the notes after the results.", "structure": {"cell": {"a": 10.301, "b": 9.296, "c": 7.025, "beta": 107.1}, "sites": [["Zn", "4g", 0, 0.1811, 0], ["Zn", "4i", 0.2025, 0, 0.3574], ["Mo", "4h", 0, 0.2496, 0.5], ["Mo", "4i", 0.2695, 0, 0.904], ["O", "4i", 0.141, 0, 0.0393], ["O", "4i", 0.1982, 0, 0.6435], ["O", "8j", 0.0414, 0.1526, 0.3026], ["O", "8j", 0.1347, 0.3444, 0.029], ["O", "8j", 0.1418, 0.3553, 0.6091]], "relaxed_in": "r²SCAN", "starting_structure": "a guess, made by putting other elements into another crystal's structure, and relaxing or resizing it with learned potentials"}, "values": {"electronic_permittivity": 3.55, "refractive_index": 1.88, "principal_refractive_indices": [1.86, 1.868, 1.921], "birefringence": 0.061, "reflectance_below_the_gap": 0.094, "electronic_polarisability_Å3_per_formula_unit": 8.81, "electronic_permittivity_tensor": [[3.6, 0, -0.1], [0, 3.46, 0], [-0.1, 0, 3.58]], "born_charges_e": [{"site": "Zn1", "mean": 3.0, "tensor": [[2.91, 0, -0.24], [0, 3.04, 0], [-0.03, 0, 3.05]]}, {"site": "Zn2", "mean": 3.0, "tensor": [[3.24, 0, -0.1], [0, 2.91, 0], [-0.22, 0, 2.85]]}, {"site": "Mo1", "mean": 4.22, "tensor": [[4.52, 0, -0.36], [0, 3.95, 0], [-0.04, 0, 4.19]]}, {"site": "Mo2", "mean": 4.2, "tensor": [[4.07, 0, 0.06], [0, 4.01, 0], [-0.18, 0, 4.53]]}, {"site": "O1", "mean": -2.33, "tensor": [[-3.15, 0, 1.06], [0, -1.57, 0], [1.15, 0, -2.26]]}, {"site": "O2", "mean": -1.77, "tensor": [[-0.96, 0, -0.32], [0, -0.96, 0], [-0.32, 0, -3.4]]}, {"site": "O3", "mean": -2.04, "tensor": [[-1.83, 0.79, 0.94], [0.7, -1.7, -0.7], [0.63, -0.68, -2.59]]}, {"site": "O4", "mean": -1.57, "tensor": [[-1.47, -1.16, -0.33], [-0.92, -2.35, -0.52], [-0.29, -0.49, -0.89]]}, {"site": "O5", "mean": -1.55, "tensor": [[-2.02, -1.0, -0.65], [-1.08, -1.64, -0.53], [-0.52, -0.37, -1.0]]}]}, "ground_state": {"method": "r²SCAN", "program": "dft", "energy_above_hull_meV_per_atom": 14, "magnetic_order": "none"}, "notes_on_the_results": {"notes": ["The remaining notes are on the crystal's structure and ground state.", "The crystal lies 14 meV per atom above another structure of this formula, one from the Materials Project in space group P2/c.", "Another structure of this formula, a measured one (COD 1528282) in space group P-1, lies 13 meV per atom below the crystal."]}, "run_times": {"this_property": ["HSE06 single point (24 atoms, 9 k-points): 7 s on 16 vCPUs (AMD EPYC).", "HSE06 DFPT permittivity and Born charges with their ground state (24 atoms, 9 k-points, further k-points of its own for the field's response): 78 s on 16 vCPUs (Intel Xeon).", "Together these used 23 vCPU-minutes."]}}